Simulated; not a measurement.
{"formula": "Ce2OSe2", "space_group": "Ibam", "property": "band gap", "method": {"name": "HSE06, without phonons or spin–orbit coupling", "program": "dft", "known_error": "We have no test on such magnets, and in our tests on 44 magnetic insulators of 3d metals HSE06 missed the measured gap by 0.7 eV on average."}, "notes": ["The least direct gap is taken within one spin.", "Coordinates of k are in the reciprocal axes of the conventional cell.", "The remaining notes are on the crystal's structure and ground state.", "r²SCAN leaves the 4f electron of trivalent Ce at the Fermi level, which can make an insulator a metal. A partly filled 4f shell has several states in r²SCAN, and a calculation can end in one that is up to 0.1 eV per atom above the lowest.", "r²SCAN can give a metal moments that are too large, or that the real one lacks, and can choose the wrong order."], "caution": "The crystal's structure or ground state is in some doubt; see the notes after the results.", "values": {"band_gap_eV": 1.0, "gap_type": "indirect", "valence_top_at": "Γ", "conduction_bottom_at": "zone-boundary point k = (0, 1, 0)", "least_direct_gap_eV": 1.33, "least_direct_gap_at": "zone-boundary point k = (0, 1, 0)"}, "structure": {"cell": {"a": 6.62, "b": 11.922, "c": 5.996}, "sites": [["Ce", "8j", 0.2035, 0.1036, 0], ["O", "4a", 0, 0, 0.25], ["Se", "8j", 0.1648, 0.3545, 0]], "relaxed_in": "r²SCAN", "starting_structure": "a calculated one from the Alexandria database"}, "ground_state": {"method": "r²SCAN", "program": "dft", "energy_above_hull_meV_per_atom": 10, "band_gap_eV": 0.0, "magnetic_order": "ferromagnetic", "kind_of_order_is_decided_in_this_method": false}, "notes_on_the_results": {"notes": ["Both edges belong to the majority spin.", "The structure was relaxed as a metal's, since r²SCAN leaves it no gap.", "The remaining notes are on the crystal's structure and ground state.", "The crystal lies 10 meV per atom above another structure of this formula, one built by analogy in space group Pnma.", "The magnetic order is undecided, since the lowest states are too close to rank with confidence.", "The ground state's bands, in r²SCAN, touch or overlap only slightly, and that functional can close a real gap."]}, "run_times": {"this_property": ["HSE06 single point with band energies (10 atoms, 75 k-points, bands at 9 k-points, spin-polarised): 16 min on 16 vCPUs (Intel Xeon)."]}}